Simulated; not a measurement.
{"property": "capture of carriers at a defect's level", "host": "wurtzite AlN", "formula": "AlN", "space_group": "P6_3mc", "defect": "Na on a site of Al", "symbol": "Na_Al", "level": "(+1/0)", "series": ["Capture at the levels of Na_Al in wurtzite AlN", "Capture at the (+1/0) level of Na_Al in wurtzite AlN, alone and with a neighbouring defect", "Capture at the (+1/0) level of defects on a site of Al in wurtzite AlN", "Capture at the (+1/0) level of Na on a cation's site, in several hosts"], "method": "Every value is calculated by DFT, and not measured, in our plane-wave PAW DFT code. Each is under its method's name: the screened hybrid HSE06; DD-r²SCAN, which is r²SCAN with a share of 1/ε∞ = 0.236 of unscreened exact exchange; the middle-range hybrid HISS; or plain r²SCAN, whose gap is too narrow. The cell has 160 sites, on r²SCAN's lattice, with one mean-value k-point and smooth cutoffs centred on 480 eV (HSE06 and HISS) and 510 eV (DD-r²SCAN and r²SCAN). Each charge's start came from a search of many sites, shapes and spins in r²SCAN and HSE06. HSE06 relaxed those starts. To find two states that a downhill path joins, one charge's structure is then given the other charge and relaxed. Each method relaxed both states at those spins, and followed each along the line through the minima, with closed shells kept unpolarised. Lower electronic states were searched for at both minima's structures, and not at the other points. The points take a looser SCF tolerance than the default, which moved a test's energy by under 0.2 meV. Where the carrier leaves its orbital on the defect, the difference of the two curves is extended as a straight line. Levels have Kumagai and Oba's correction (Phys. Rev. B 89, 195205), and count from that method's own band edges. The ions beyond the cell are added, as a second vibration that a point charge displaces, to the relaxation energies, Huang–Rhys factors, light, barriers and cross-sections. Cross-sections follow Alkauskas, Yan and Van de Walle (Phys. Rev. B 90, 075202), on each method's anharmonic curves. All take HSE06's electron–phonon coupling with the bands within 26 meV of the edge, uncorrected for the cell's charge, and a point charge's Sommerfeld factor at HSE06's harmonic mean mass. That analysis is by our own code. There is no spin–orbit coupling, dispersion term, vibrational entropy or narrowing of the gap by vibrations.", "lab_check": {"result": "This kind missed most of the marks that were set before it was compared with measurements. Only its levels passed. The figures are HSE06's, mostly for Si, Ge and GaN, and no gate oxide or silicon nitride was checked.", "levels": "Passed in HSE06 and DD-r²SCAN, and missed in the other two. 55 of 57 were found, and missed by 0.13 eV on average (10% of the gap), and by up to 0.67. DD-r²SCAN's missed by 0.13, HISS's by 0.18 and r²SCAN's by 0.28. Differences within a host missed by 0.14 eV, which is 90% of their mean size, though those over 0.2 eV had the right sign in 93% of pairs. The only three in oxides (Ga₂O₃ and ZnO) were all about 0.4 eV too shallow (34 to 71% of their depth). HSE06's gaps of GaN and AlN are 8% too narrow, and the other hybrids' 5 to 16% too wide. Oxides' gaps may be further off.", "relaxation_energies": "Missed. 20 were too large by 0.17 eV on average (53% of the measured mean), as an offset and not a factor, and the other hybrids' were larger still. In GaN about 0.07 eV of that comes from how the measured ones are defined. Changes within a host were good to 28%, and those over 0.1 eV had the right sign in 96% of pairs. Ten phonon energies were 37% too low, largely as they leave out the ions beyond the cell.", "light": "Missed. All 16 energies were too low, by 0.45 eV on average (17%; DD-r²SCAN's missed by 12% and HISS's by 11%) and by up to 1.3 in ZnO, though changes over 0.2 eV within a host all had the right sign. Ten widths in GaN were within 11% on average, but their order was unreliable.", "cross_sections": "Missed badly. 30 of 44 got a value. The 16 that release under three times their relaxation energy were off by a median factor of 10, and by up to 10⁵. The other 14 were off by a median factor of about 6,000, and by up to 10¹⁰ or more, nearly all too low, as were all 7 at attractive centres.", "barriers": "Missed. The cross-sections' own had a value for only 11, which missed by 0.02 eV on average, or as much as their size. Of the 16 classical barriers on the curves, 8 were under 0.1 eV, and the rest were 0.12 to 2.3 eV. So a high barrier or a small cross-section here doesn't show that the real capture is slow."}, "known_error": "A random sample, of 69 levels of 25 defects, was repeated in HSE06 in a cell about twice as large, at one k-point. In gaps over 2 eV the levels moved by 0.3% of the gap on average, the relaxation energies by 1.5% of their mean and the barriers by 5% of theirs. In narrower gaps those were 1.3%, 7% and 27%, the last mostly in a few cases. Cross-sections typically moved under twofold, but at worst by over 10⁵ (in Ge). By the later, fuller set of those repeats, about one in nine distances between the minima, and one in seven Huang–Rhys factors, moved by 10% or more. Searching 26 crossings in all coordinates changed their barriers by about 20% of their mean, and lowered 5 by over 0.1 eV. In a small cell, VASP's HSE06 repeated 172 sums of the two relaxation energies to 0.3% of their mean in the wider gaps, and to 0.5% in the narrower. In one more it ended in another electronic state, and was 55% higher. A barrier that rests on an extended curve is rough. Searching 47 defects again, with three times the random moves, found a state that was over 0.1 eV lower at 5 of their 154 stable charges (3%), all in oxides.", "definitions": "Q is the mass-weighted distance along the straight line from the higher charge's minimum (x = 0) to the lower's (x = 1). A charge's relaxation energy is its energy at the other's structure above its own minimum. Its phonon energy is from the cell's curvature along Q about that minimum, and its Huang–Rhys factor counts the phonons in its relaxation. A barrier on the curves is the least classical energy at which the two states meet, with the carrier at its band's edge. Tunnelling or a crossing off the line can make a real activation energy far lower, and a repulsive centre's field adds to it. Marcus's is (released − λ)²/4λ, for the mean relaxation energy λ, where the two are within twofold. A capture is inverted if it releases more than the final charge's relaxation energy. Light's energies are vertical ones, between the level and that band's edge. They're given where they lie in the gap and both charges keep the carrier on the defect, and don't show that it glows. A width is at half height, for a Gaussian. It takes one vibration along the line for all those in the cell, and so is narrower than they would give wherever soft and stiff ones both take part. A cross-section is for direct capture by many phonons alone, into one final structure, and is the coefficient over √(3kT/m), with the density-of-states mass. It leaves out capture through excited or hydrogen-like states, other vibrations, Auger capture and light, so a real one can be far larger. The carrier is taken to be in its band, though many oxides trap holes by themselves. A host's atom between the sites, with an empty site beside it, has sometimes just swung aside by about 1 Å, with its bonds whole. A small v is a vacancy.", "notes_with_values_in_HSE06_unless_they_name_another_method": ["Some of these results are doubtful; see the notes after them."], "band_gap_eV": {"HSE06": 5.59, "DD-r²SCAN": 6.65, "HISS": 6.62, "r²SCAN": 4.91}, "level_above_valence_band_eV": {"HSE06": 0.9, "DD-r²SCAN": 1.42, "HISS": 1.34, "r²SCAN": 0.47}, "distance_between_the_minima_u½Å": {"HSE06": 1.2, "DD-r²SCAN": 1.32, "HISS": 1.34, "r²SCAN": 0.87}, "longest_move_of_an_atom_Å": {"HSE06": 0.1, "DD-r²SCAN": 0.12, "HISS": 0.13, "r²SCAN": 0.07}, "part_of_each_relaxation_energy_from_ions_beyond_the_cell_eV": 0.2, "states": [{"charge": 1, "net_spin_μB": 3, "structure_in_HSE06": "One Na lies on a 4-fold site of Al, with 4 N at 2.19 to 2.22 Å.", "relaxation_energy_eV": {"HSE06": 0.59, "DD-r²SCAN": 0.73, "HISS": 0.83, "r²SCAN": 0.44}, "phonon_energy_meV": {"HSE06": 50, "DD-r²SCAN": 53, "HISS": 55, "r²SCAN": 52}, "Huang_Rhys_factor": {"HSE06": 9.6, "DD-r²SCAN": 12.0, "HISS": 13.0, "r²SCAN": 6.5}}, {"charge": 0, "net_spin_μB": 2, "structure_in_HSE06": "One Na lies on a 4-fold site of Al, with 4 N at 2.15 to 2.21 Å.", "relaxation_energy_eV": {"HSE06": 0.56, "DD-r²SCAN": 0.75, "HISS": 0.88, "r²SCAN": 0.41}, "phonon_energy_meV": {"HSE06": 55, "DD-r²SCAN": 56, "HISS": 59, "r²SCAN": 55}, "Huang_Rhys_factor": {"HSE06": 8.4, "DD-r²SCAN": 12.0, "HISS": 13.0, "r²SCAN": 5.6}}], "electron_capture": {"reaction": "Na_Al(+1) + e⁻ → Na_Al(0)", "centre": "attractive", "energy_released_eV": {"HSE06": 4.69, "DD-r²SCAN": 5.23, "HISS": 5.28, "r²SCAN": 4.44}, "barrier_rests_on_an_extended_curve_in": "DD-r²SCAN, HISS and r²SCAN", "barrier_on_the_curves_eV": {"HSE06": "not found, as the level stops moving", "DD-r²SCAN": "over 2.5", "HISS": "over 2.5", "r²SCAN": "over 2.5"}, "Marcus's_barrier_eV": {"HSE06": "over 2.5", "DD-r²SCAN": "over 2.5", "HISS": "over 2.5", "r²SCAN": "over 2.5"}, "emitted_light_eV": {"HSE06": 4.13, "DD-r²SCAN": 4.47, "HISS": 4.4, "r²SCAN": 4.03}, "its_width_at_0_K_eV": {"HSE06": 0.4, "HISS": 0.55, "r²SCAN": 0.4}, "absorbed_light_that_frees_the_carrier_eV": {"HSE06": 5.29, "DD-r²SCAN": 5.95, "HISS": 6.11, "r²SCAN": 4.88}, "doubts_on_the_cross_section": "An attractive centre often captures much faster through its hydrogen-like states.", "direct_multiphonon_cross_section_at_300_K_cm²": {"DD-r²SCAN": "under 1e-24", "HISS": "under 1e-24", "r²SCAN": "under 1e-24"}, "in_HSE06": {"coupling_eV_per_u½Å": 0.01, "coupling_taken_at": "Na_Al(0)", "Sommerfeld_factor_at_300_K": 11.0}}, "hole_capture": {"reaction": "Na_Al(0) + h⁺ → Na_Al(+1)", "centre": "neutral", "energy_released_eV": {"HSE06": 0.9, "DD-r²SCAN": 1.42, "HISS": 1.34, "r²SCAN": 0.47}, "barrier_rests_on_an_extended_curve_in": "DD-r²SCAN, HISS and r²SCAN", "barrier_on_the_curves_eV": {"HSE06": 0.06, "r²SCAN": 0.0}, "Marcus's_barrier_eV": {"HSE06": 0.05, "DD-r²SCAN": 0.16, "HISS": 0.07, "r²SCAN": 0.0}, "emitted_light_eV": {"HSE06": 0.31, "DD-r²SCAN": 0.69, "HISS": 0.5}, "its_width_at_0_K_eV": {"DD-r²SCAN": 0.46}, "absorbed_light_that_frees_the_carrier_eV": {"HSE06": 1.46, "DD-r²SCAN": 2.17, "HISS": 2.21, "r²SCAN": 0.88}, "doubts_on_the_cross_section": "With the coupling at Na_Al(0) instead, HSE06 gives 3.1e-17 cm².", "direct_multiphonon_cross_section_at_300_K_cm²": {"HSE06": 1.1e-15, "DD-r²SCAN": 6.6e-17, "HISS": 5.3e-16, "r²SCAN": 1.6e-15}, "its_range_among_the_hybrids_in_decades": 1.2, "in_HSE06": {"coupling_eV_per_u½Å": 0.024, "coupling_taken_at": "Na_Al(+1)", "Sommerfeld_factor_at_300_K": 1.0, "coefficient_at_300_K_cm³_per_s": 1e-08, "cross_section_cm²": {"150 K": 1.4e-15, "450 K": 1e-15}, "its_activation_energy_near_300_K_eV": -0.01}}, "agreement_between_methods": {"the_level_lies": {"in the gap's lower half": "HSE06, DD-r²SCAN, HISS and r²SCAN"}, "the_lower_barrier_on_the_curves_is": {"the hole's": "DD-r²SCAN, HISS and r²SCAN"}, "the_electron's_capture_is": {"inverted": "HSE06, DD-r²SCAN, HISS and r²SCAN"}, "the_hole's_capture_is": {"inverted": "HSE06, DD-r²SCAN, HISS and r²SCAN"}, "range_of_λ_among_the_hybrids_as_percent_of_its_mean": 38}, "atoms_in_HSE06": {"orbital_that_takes_the_carrier": "By Löwdin's projections at x = 0.5 and one k-point, which can make like atoms differ, it has 47% on N1 (mostly p) and 23% on N4 (mostly p), and 4% on the half of the atoms that is furthest from the defect.", "bonds_and_near_distances_that_change_most_Å_from_+1_to_0": ["N5–Na1 2.884 → 2.982", "Al1–N1 1.910 → 1.820", "Al3–N1 1.884 → 1.815", "N1–Al2 1.883 → 1.814", "N1–Na1 2.192 → 2.152", "Al1–N5 1.889 → 1.926"], "columns": "atom | place at x = 0, in Å from the defect's middle | move to x = 1, in Å | moments at x = 0 and 1, in μB | Bader charges likewise", "nearest_atoms": ["Na1 | 0.00 0.00 0.00 | 0.04 0.02 0.07 | 0.09 0.06 | 0.82 0.81", "N1 | -1.83 -1.06 -0.56 | 0.08 0.05 0.03 | 0.64 0.04 | -1.84 -2.39", "N2 | 1.83 -1.06 -0.56 | 0.01 0.00 -0.01 | 0.64 0.67 | -1.84 -1.81", "N3 | 0.00 2.12 -0.56 | 0.00 0.01 -0.01 | 0.65 0.67 | -1.83 -1.81", "N4 | 0.00 0.00 2.22 | 0.02 0.01 0.06 | 0.24 0.06 | -2.23 -2.38", "N5 | 0.00 0.00 -2.88 | 0.00 0.00 -0.02 | 0.03 0.02 | -2.47 -2.48", "Al1 | -1.59 -0.92 -2.44 | 0.00 0.00 0.10 | 0.03 0.00 | 2.48 2.48", "Al2 | -3.19 0.03 0.17 | 0.07 -0.06 -0.04 | 0.02 0.00 | 2.48 2.48", "Al3 | -1.57 -2.78 0.17 | -0.01 0.09 -0.04 | 0.02 0.00 | 2.48 2.48"]}, "curves_in_HSE06": {"columns": "x | Q in u½Å | the cell's energy in eV above its own minimum, of Na_Al(+1) | of Na_Al(0). Brackets mark a point that the curve leaves out, as one charge's electrons are changing their state there or before it, and a dash one that wasn't obtained.", "points": ["-2.48 | -2.98 | 2.584 | –", "-1.80 | -2.16 | 1.390 | (2.113)", "-1.17 | -1.40 | 0.597 | 1.212", "-0.57 | -0.69 | 0.145 | 0.657", "0.00 | 0.00 | 0.000 | 0.362", "0.25 | 0.30 | 0.027 | 0.240", "0.50 | 0.60 | 0.105 | 0.118", "0.75 | 0.90 | 0.229 | 0.031", "1.00 | 1.20 | 0.393 | 0.000", "1.54 | 1.85 | 0.863 | 0.155", "2.05 | 2.46 | (1.496) | 0.611", "2.57 | 3.08 | – | 1.408", "3.11 | 3.74 | – | 2.607"]}, "host_crystal": {"primitive_cell_Å": ["3.1071 0.0000 0.0000", "-1.5536 2.6908 0.0000", "0.0000 0.0000 4.9789"], "supercell_matrix": [[-4, 0, 0], [1, -2, 2], [2, 5, 0]], "nearest_image_Å": 12.4, "means_over_directions_in_r²SCAN": {"optical_permittivity": 4.24, "static_permittivity": 8.23, "mean_longitudinal_optical_phonon_meV": 113}, "masses_of_one_band_and_valley_in_HSE06": {"electron": {"density_of_states": 0.3, "harmonic_mean": 0.3}, "hole": {"density_of_states": 1.6, "harmonic_mean": 0.64}}}, "notes_on_the_results": {"notes_with_values_in_HSE06_unless_they_name_another_method": ["In the search for starts Na_Al(+1) had another spin within 0.1 eV, so its spin is undecided.", "In HSE06 the level stops moving along the line before it reaches the conduction band. An excited state, which an extended curve may follow, or other motions could still take it there, so this doesn't show that electrons are captured slowly.", "In HSE06 the carrier moves to other atoms on the way to the conduction band, and the curves follow it. Its first orbital might still reach the band.", "In DD-r²SCAN the carrier changes its orbital on the defect between the minima. The curves keep to one orbital, so barriers beyond that change are less sure."]}, "run_times": ["HSE06 relaxation and search for lower electronic states in our DFT code, 3 runs (160 atoms): 21 to 30 s each on one H100.", "HSE06 in our DFT code: both charges' relaxations, the points of both curves, and the searches for lower electronic states (160 atoms): 178 s on one H100.", "HSE06 relaxation of the perfect supercell, and band edges in the primitive cell, in our DFT code (160 atoms): 16 s on one H200.", "HSE06 electron–phonon couplings with the band edges in our DFT code (160 atoms): 111 s on one H100.", "DD-r²SCAN in our DFT code: both charges' relaxations, the points of both curves, and the searches for lower electronic states (160 atoms): 178 s on one H100.", "DD-r²SCAN relaxation of the perfect supercell, and band edges in the primitive cell, in our DFT code (160 atoms): 17 s on one H200.", "HISS in our DFT code: both charges' relaxations, the points of both curves, and the searches for lower electronic states (160 atoms): 178 s on one H100.", "HISS relaxation of the perfect supercell, and band edges in the primitive cell, in our DFT code (160 atoms): 34 s on one H200.", "r²SCAN in our DFT code: both charges' relaxations, the points of both curves, and the searches for lower electronic states (160 atoms): 614 s on 32 vCPUs (AMD EPYC 9755).", "r²SCAN relaxation of the perfect supercell, and band edges in the primitive cell, in our DFT code (160 atoms): 12 s on one H200."]}